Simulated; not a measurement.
{"series": "The resistance of the Σ11 (110)/(-7 -7 12)[1-10] asymmetric tilt boundary in cubic conductors", "what_changes": "the conductor, and with it any crystal structure and the boundary's lowest form, such as which element lies on its plane", "about": "These values are gathered from the members' own records, and the series may have further members that aren't given here. A pair of members is compared in the methods that have both. The methods disagree on it if two put it in opposite orders, each by more than any stated margin, and it's otherwise too close to tell if one is within that margin. Signs are counted likewise. A percentage is null where the mean size is within the margin. Agreement between methods doesn't show that they're right.", "quantities": [{"quantity": "the specific resistance at 300 K, in fΩ m²", "methods_and_checks": [{"for": ["Mo (bcc)"], "about": "Landauer transmission from plane-wave DFT, in r²SCAN, PBEsol and LAK (the meta-GGA of Lebeda, Aschebrock and Kümmel), across one flat, ordered boundary that r²SCAN relaxed from potentials' proposals. The resistance leaves out the perfect crystals' ballistic one. This method missed its lab check. As a share of what measured polycrystals show for each boundary crossed, which is itself uncertain by up to twofold, the median resistance of clean coincidence boundaries was about 90% in Al, 20% in Cu and 20% in Ni. Against less certain measurements it was about 50% in Au and 80% in Mo. Aluminium's coherent twin resisted 9 times as much as in its one measurement, in each of two programs. Earlier studies by this method missed too, as real boundaries in bulk metals resisted more than the calculated ones."}, {"for": ["W (bcc)"], "about": "Landauer transmission from plane-wave DFT, in r²SCAN, PBEsol, LAK (the meta-GGA of Lebeda, Aschebrock and Kümmel) and PBEsol+SOC (with spin–orbit coupling), across one flat, ordered boundary that r²SCAN relaxed from potentials' proposals. The resistance leaves out the perfect crystals' ballistic one. This method missed its lab check. As a share of what measured polycrystals show for each boundary crossed, which is itself uncertain by up to twofold, the median resistance of clean coincidence boundaries was about 90% in Al, 20% in Cu and 20% in Ni. Against less certain measurements it was about 50% in Au and 80% in Mo. Aluminium's coherent twin resisted 9 times as much as in its one measurement, in each of two programs. Earlier studies by this method missed too, as real boundaries in bulk metals resisted more than the calculated ones."}], "members": [{"member": "Mo (bcc)", "note": "In the transmission's longer slab r²SCAN leaves a force of 0.13 eV/Å on a relaxed atom.", "r²SCAN": 1.06, "PBEsol": 1.0, "LAK": 1.15}, {"member": "W (bcc)", "note": "In the transmission's longer slab r²SCAN leaves a force of 0.14 eV/Å on a relaxed atom.", "r²SCAN": 2.04, "PBEsol": 1.75, "LAK": 2.68, "PBEsol+SOC": 2.02}], "agreement": {"margin": 0.02, "all methods": {"on_each_member's_sign": {"agree": 2, "disagree": 0}, "on_each_pair's_order": {"agree": 1, "disagree": 0}}, "PBEsol against r²SCAN": {"on_each_member's_sign": {"agree": 2, "disagree": 0}, "on_each_pair's_order": {"agree": 1, "disagree": 0}, "mean_difference": -0.175, "mean_absolute_difference_as_percent_of_the_mean_size": 11.3, "mean_absolute_difference_in_changes_between_members_as_percent_of_their_mean_size": 23.5}, "LAK against r²SCAN": {"on_each_member's_sign": {"agree": 2, "disagree": 0}, "on_each_pair's_order": {"agree": 1, "disagree": 0}, "mean_difference": 0.365, "mean_absolute_difference_as_percent_of_the_mean_size": 23.5, "mean_absolute_difference_in_changes_between_members_as_percent_of_their_mean_size": 56.1}}}]}